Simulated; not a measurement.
{"formula": "Sc4MgRu3", "space_group": "P4/mmm", "property": "optical response and colour of a metal", "method": {"name": "r²SCAN", "program": "dft", "known_error": "In our tests on 21 metals, its reflectance near 633 nm missed the measured one by 4 percentage points in the median, but by 19 to 28 in copper, TiN and AuAl₂, and in an earlier test by 38 in VN."}, "notes": ["The spectrum is that of independent particles, without local fields or spin–orbit coupling. The free electrons' damping isn't calculated, but taken as 0.1 eV. The transitions between bands are smeared by 0.1 eV, and their lifetimes, which would smooth peaks and dips, are left out.", "A reflectance is a flat surface's at normal incidence, and the colour is that of its mirror reflection in daylight. They and ε are means over polarisations. The film is free-standing and has that mean ε, and the sunlight is AM1.5G. The sphere is far smaller than the wavelength, and a value for a range is a mean over photon energy.", "The lowest plasmon is taken as the first energy at which ε₁ rises through zero with an ε₂ under 2, or under 5 if that zero is sharp. The strongest peak of energy loss can lie far higher. Over 8 eV ε₁ often grazes zero, so the plasmon can be many eV wide, and another zero could have counted. Its energy hasn't been tested against measurement."], "structure": {"cell": {"a": 3.229, "c": 13.993}, "sites": [["Sc", "2g", 0, 0, 0.1669], ["Sc", "2g", 0, 0, 0.3878], ["Mg", "1c", 0.5, 0.5, 0], ["Ru", "1d", 0.5, 0.5, 0.5], ["Ru", "2h", 0.5, 0.5, 0.2683]], "relaxed_in": "r²SCAN", "starting_structure": "a guess, made by putting other elements into another crystal's structure, and relaxing or resizing it with learned potentials"}, "values": {"unscreened_plasma_energy_of_free_electrons_eV": 5.15, "least_unscreened_plasma_energy_over_polarisations_eV": 4.88, "polarisation_of_plasmon_and_onset": "along c", "lowest_plasmon_eV": 11.37, "interband_onset_eV": null, "reflectance_percent": {"450 nm": 44, "550 nm": 46, "633 nm": 50, "650 nm": 50}, "permittivity_at_633_nm": {"ε1": 1.5, "ε2": 16}, "interband_ε2": {"0.5 eV": 48, "0.75 eV": 34, "1 eV": 17, "1.25 eV": 11, "1.5 eV": 12, "2 eV": 16, "3 eV": 13, "5 eV": 10}, "colour_CIELAB": {"L*": 74, "a*": 2, "b*": 3, "C*": 4}, "sunlight_absorbed_by_an_opaque_piece_percent": 43, "daylight_through_a_10_nm_film_percent": 30, "width_of_hyperbolic_range_eV": 0.0, "absorption_of_a_small_sphere_in_water_um2_per_um3": {"400 to 700 nm": 16, "700 to 1350 nm": 8.0}, "mean_interband_ε2_from_800_to_2500_nm": 22}, "ground_state": {"method": "r²SCAN", "program": "dft", "energy_above_hull_meV_per_atom": 0, "magnetic_order": "none"}, "notes_on_the_results": {"notes": ["The free electrons' plasma energy is 5.15 eV (4.9 across c and 5.7 along c). The plasmon is given for light polarised along c, where the crystal conducts best. That polarisation's ε₁ first rises through zero at 2.17 eV, but with an ε₂ of 10 that is too damped to count as a plasmon. The lowest zero that is sharp, or has little loss, is the plasmon at 11.37 eV.", "Up to 8 eV, the mean ε₂ of the transitions between bands has local peaks of 16 at 1.9 eV and 17 at 3.9 eV. For light polarised along c, the ε₂ of the transitions between bands is already over 1 at 0.3 eV, the lowest energy that is looked at, so no onset is given. A clear window, in which it stays under 1 just above the plasmon, is looked for only where the plasmon lies under 5 eV.", "At 633 nm, by axis, ε is 3.9 + 19i across c and −3.3 + 11i along c.", "Between 0.5 and 5 eV, a small sphere of it in water absorbs with its most prominent peak at 3.08 eV, where its cross-section for each volume is 22 μm² per μm³ and ε is 1.8 + 12i for the polarisation that absorbs most. By 5 eV that cross-section has risen further, to 50. The sphere's plasmon needs ε₁ near −3.5 and a small ε₂.", "From 1.46 eV to 2.17 eV, ε₁ is negative for one polarisation and positive for another, and that is the widest of several such stretches. But to count as hyperbolic it has to be larger in size than ε₂ in both, and no such range is 0.05 eV wide. Within that stretch it comes nearest at 1.76 eV, where ε is 6.2 + 16i across c and −5.8 + 14i along c."]}, "run_times": {"this_property": ["r²SCAN single point with independent-particle optics (8 atoms, 392 k-points, 79 empty bands, k·p interpolation between the k-points): 24 min on 4 vCPUs (AMD EPYC)."]}}